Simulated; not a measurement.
{"formula": "LiAg2PdBr6", "space_group": "P1", "property": "Bader charges", "method": {"name": "r²SCAN+rVV10, with Bader's analysis of the density", "program": "our DFT code", "known_error": "In our tests on over 100 crystals, our DFT code's and VASP's mean charges of an element differed by 0.01 e in the median, and by about 0.3 e at most, in perchlorates, where our DFT code's match a calculation with all the electrons."}, "notes": ["Sites are numbered by element in the order of the structure's list, and are given only where an element's atoms differ by 0.05 e or more.", "A Bader charge is not an oxidation state: in a salt it's usually smaller, and in an alloy it also counts how the atoms share the space.", "Our own script averages the atoms' charges, and gives any maximum of the density on a bond between two like atoms of a non-metal or metalloid to those atoms.", "The remaining notes are on the crystal's structure and ground state.", "Without a U, the gap in r²SCAN+rVV10 of a compound with moments on an open d shell can be several times too narrow.", "r²SCAN+rVV10 can choose the wrong magnetic order, or give one to a crystal that really has none."], "values": {"mean_charges_e": {"Li": 0.9, "Ag": 0.52, "Pd": 0.68, "Br": -0.44}, "charges_of_unlike_sites_e": {"Br1": -0.51, "Br2": -0.32, "Br3": -0.32, "Br4": -0.45, "Br5": -0.47, "Br6": -0.53}, "mean_basin_volumes_Å3": {"Li": 3.9, "Ag": 21.6, "Pd": 15.6, "Br": 32.6}}, "structure": {"cell": {"a": 6.587, "b": 6.846, "c": 6.961, "alpha": 62.75, "beta": 68.12, "gamma": 76.58}, "sites": [["Li", "1a", 0, 0, 0], ["Ag", "1a", 0.3959, 1.0015, 0.2448], ["Ag", "1a", 0.7116, 0.6709, 0.8035], ["Pd", "1a", 0.6803, 0.3382, 0.4609], ["Br", "1a", 0.422, 0.0248, 0.8456], ["Br", "1a", 0.4302, 0.6246, 0.5799], ["Br", "1a", 0.4462, 0.3728, 0.2372], ["Br", "1a", 0.9136, 0.3323, 0.6761], ["Br", "1a", 0.9217, 0.0211, 0.3804], ["Br", "1a", 0.945, 0.6238, 0.0755]], "relaxed_in": "r²SCAN+rVV10", "starting_structure": "a calculated one from the Alexandria database"}, "ground_state": {"method": "r²SCAN+rVV10", "program": "our DFT code", "energy_above_hull_meV_per_atom": 52, "magnetic_order": "antiferromagnetic"}, "run_times": {"this_property": ["Our DFT code, r²SCAN+rVV10 single point with Bader charges (20 atoms, 90 k-points, spin-polarised): 2.6 min on 16 vCPUs (Intel Xeon)."]}}